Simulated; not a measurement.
{"formula": "Li4BeO3", "space_group": "Cc", "property": "refractive index and optical absorption", "method": {"name": "r²SCAN by independent particles, moved to HSE06's gap, without excitons, local fields, phonons or spin–orbit coupling", "program": "dft", "known_error": "In our tests on 54 crystals with direct gaps over 1.2 eV, it missed the refractive index measured below the gap by 3% on average, while Abbe numbers were about a quarter too high, and absorption near the edge was often only half the measured."}, "notes": ["The onsets rest on HSE06's gap, which is too narrow in such oxides, and leave out excitons, which lower a real edge and so take back some of that error: little of it in MgO, and more than all of it in cubic Li₂O.", "The remaining notes are on the crystal's structure and ground state.", "Another structure of this formula, one from our own calculations in space group P-1, lies 24 meV per atom below the crystal.", "The gap in r²SCAN is typically 20 to 30% too narrow, by our tests."], "values": {"refractive_index_at_long_wavelengths": 1.62, "electronic_permittivity": 2.61, "refractive_index_at_589_nm": 1.63, "refractive_index_at_589_nm_by_polarisation": {"along b": 1.62, "at 7° from a": 1.63, "nearly perpendicular to the ab plane": 1.65}, "birefringence_at_long_wavelengths": 0.025, "birefringence_at_589_nm": 0.027, "abbe_number": 52, "onset_of_direct_absorption_at_1_per_μm_eV": 6.44, "onset_above_band_gap_eV": 0.1, "onset_of_direct_absorption_at_10_per_μm_eV": 7.14, "direct_absorption_at_589_nm_per_μm": 0, "efficiency_of_an_ideal_solar_cell_0.5_μm_thick_by_direct_absorption_percent": 0.0}, "structure": {"cell": {"a": 9.499, "b": 4.715, "c": 6.647, "beta": 112.78}, "sites": [["Li", "4a", 0, 0.1498, 0], ["Li", "4a", 0.0825, 0.2703, 0.714], ["Li", "4a", 0.2143, 0.1982, 0.4601], ["Li", "4a", 0.4096, 0.1663, 0.8197], ["Be", "4a", 0.2489, 0.3357, 0.119], ["O", "4a", 0.0969, 0.4906, 0.9754], ["O", "4a", 0.2264, 0.0381, 0.2018], ["O", "4a", 0.4035, 0.4831, 0.1707]], "relaxed_in": "r²SCAN", "starting_structure": "a calculated one from the Alexandria database"}, "ground_state": {"method": "r²SCAN", "program": "dft", "energy_above_hull_meV_per_atom": 29, "magnetic_order": "none"}, "notes_on_the_results": {"notes": ["Every transition is moved up by 1.00 eV, which makes the least direct gap 6.39 eV, as in HSE06. The band gap in HSE06 is 6.34 eV, and without phonons nothing is absorbed between the two.", "The transition across r²SCAN's least direct gap, at Γ, is allowed: its Kane energy 2|p|²/m is 1.46 eV, as a mean over polarisations.", "Some polarisation reaches 1 per μm at 6.39 eV, and at 6.90 eV all of them do, a spread of 0.51 eV. The first polarisation lies at 38° from a and the last at 18° from c, 87° apart.", "Up to 13 eV, the mean ε₂, smoothed by 0.1 eV, has a peak of 3.8 at 10.0 eV."]}, "run_times": {"this_property": ["HSE06 single point with band energies (16 atoms, 45 k-points, bands at 6 k-points): 14 s on 16 vCPUs (AMD EPYC).", "r²SCAN single point with independent-particle optics (16 atoms, 120 k-points, 60-point k-mesh for the optics, 69 bands, k·p interpolation between the k-points): 34 s on 4 vCPUs (AMD EPYC).", "r²SCAN single point with independent-particle optics (16 atoms, 120 k-points, 1 k-point for the optics, 26 empty bands): 15 s on 4 vCPUs (AMD EPYC).", "Together these used 7.0 vCPU-minutes."]}}